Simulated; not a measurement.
{"formula": "Ba6Bi3O2", "space_group": "I4/mmm", "property": "phonon-limited electrical resistivity", "method": {"name": "An attempt at harmonic phonons and their coupling to the electrons by linear response in r²SCAN, without spin–orbit coupling", "program": "dft", "known_error": "In our tests, several metals that have been made had an imaginary phonon in PBEsol, and of the 48 that didn't, three had one in r²SCAN."}, "notes": ["The second relaxation and the linear response have no dispersion forces."], "caution": "The crystal's structure or ground state is in some doubt; see the notes after the results.", "structure": {"cell": {"a": 5.301, "c": 28.404}, "sites": [["Ba", "4e", 0, 0, 0.3052], ["Ba", "8g", 0, 0.5, 0.0857], ["Bi", "2a", 0, 0, 0], ["Bi", "4e", 0, 0, 0.1753], ["O", "4e", 0, 0, 0.3944]], "relaxed_in": "r²SCAN+rVV10", "starting_structure": "a calculated one from the Alexandria database"}, "values": {"resistivity_300K_microohm_cm": null}, "ground_state": {"method": "r²SCAN+rVV10", "program": "dft", "energy_above_hull_meV_per_atom": 64, "magnetic_order": "none"}, "notes_on_the_results": {"notes": ["No value is given. Its phonons are real at the calculated wavevectors but come out imaginary between them, as they do in a crystal that is nearly unstable, or on a mesh that is too coarse. One such is 2.0i meV, which may be a real instability or the interpolation's fault. There were 2 runs, in which the phonons' mesh, the k-points and the Fermi surface's mesh stood for supercells of the following widths. At 16, 32 and 96 Å, some phonons came out imaginary between the calculated wavevectors. At 24, 47 and 95 Å, the same happened. No larger mesh was tried, by our limits on a calculation's memory and time. For the linear response, the crystal was first relaxed again in r²SCAN, where its volume is 2.1% larger. Spin–orbit coupling is left out, which may matter with Bi.", "The remaining notes are on the crystal's structure and ground state.", "Spin–orbit coupling takes the ground state's density of states at the Fermi level from 0.54 to 0.36 per eV per atom. So large a change may come from a sharp peak, and is then unreliable."]}, "run_times": {"this_property": ["r²SCAN single point (11 atoms, 25 k-points): 7 s on 4 vCPUs (AMD EPYC).", "r²SCAN relaxation, 2 runs (11 atoms, 5 steps): 9 s (100 k-points) and 12 s (243 k-points) on 16 vCPUs.", "r²SCAN DFPT electron–phonon coupling with its ground state, Boltzmann resistivity and Eliashberg equations, completed despite an imaginary phonon, 2 runs (11 atoms): 36 min (72 k-points, 9-point q-mesh, 1,944-point fine k- and q-mesh) and 89 min (200 k-points, 25-point q-mesh, 1,600-point fine k- and q-mesh) on 60 vCPUs (Intel Xeon).", "Together these used 125 vCPU-hours."]}}